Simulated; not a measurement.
{"formula": "Zr2Ir2Al", "space_group": "Immm", "property": "Mössbauer parameters", "of": {"nucleus": "193Ir"}, "method": {"name": "r²SCAN", "program": "dft", "known_error": "These runs use's own PAW data, which differ from the ground state's."}, "notes": ["Spin–orbit coupling is left out, which can move the gradients at and beside Ir. In our tests it moved some heavy elements' by next to nothing, and Bi's in Bi₂Se₃ by over half.", "Where the asymmetry is near 1, the signs and Vzz's axis say little."], "values": {"sites": {"Ir": {"isomer_shift_mm_per_s": 1.5, "quadrupole_splitting_mm_per_s": 4.16, "Vzz_1e21_V_per_m2": 23.7, "asymmetry": 0.95, "Vzz_axis": "along c"}}}, "structure": {"cell": {"a": 4.122, "b": 5.58, "c": 7.852}, "sites": [["Zr", "4i", 0, 0, 0.3008], ["Ir", "4g", 0, 0.2609, 0], ["Al", "2b", 0, 0.5, 0.5]], "relaxed_in": "r²SCAN", "starting_structure": "a calculated one from the Alexandria database"}, "ground_state": {"method": "r²SCAN", "program": "dft", "energy_above_hull_meV_per_atom": 53, "magnetic_order": "none"}, "notes_on_the_results": {"notes": ["The parameters are for atoms at rest. Velocities are for the γ ray of 73 keV. The splitting has the sign of eQVzz, for the ground level's tabulated quadrupole moment Q of +751 mb (Stone, IAEA, INDC(NDS)-0833, 2021).", "By Löwdin's projections in the DFT code, Ir's d orbitals hold 8.06 electrons, and dxy + dx²−y² − (dxz + dyz)/2 − dz² is −0.02, with z along the axis of Vzz. These counts move charge from anions to cations, so they compare only between sites with like neighbours, and to about 0.03 electron. A positive imbalance makes Vzz more positive, but uneven p orbitals, which aren't counted, often outweigh it.", "The isomer shift is against Ir metal, from the density at the nucleus by a straight line that is fitted to the measured shifts of 7 sites. So few sites make the known error itself unsure, and five of them are complex ions, which we calculated in salts of our own choice."]}, "run_times": {"this_property": ["r²SCAN single point with electric field gradients (5 atoms, 4,800 k-points): 85 s on 4 vCPUs (Intel Xeon).", "r²SCAN single point with electric field gradients on a coarser k-mesh as a check (5 atoms, 2,048 k-points): 18 s on 4 vCPUs (Intel Xeon).", "r²SCAN single point (5 atoms, 1,152 k-points): 15 s on 4 vCPUs (AMD EPYC).", "Together these used 7.9 vCPU-minutes."]}}